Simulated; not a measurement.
{"formula": "MnCoAs6", "space_group": "C2/m", "property": "magnetic ground state among collinear orders", "method": {"name": "r²SCAN", "program": "dft", "known_error": "On metals of V to Ni other than oxides and halides in our tests, it told rightly whether a magnet has a net moment or is an antiferromagnet in 82 of 96, made strong magnets' net moments 14% too large on average, and gave moments to 13 of 22 that have no magnetic order. Its competing phases and elements may have used any of our builds. Put on one zero, their energies agreed within 0.13 meV per atom in nine of ten, but about one magnetic run in fifty ended in another state."}, "notes": ["The moments are spins alone, and a site's is that within a sphere whose radius is about 0.4 of its atom's shortest bond.", "A label such as As3 counts that element's sites, in the structure's order.", "r²SCAN puts the magnetic metals Cr, Fe and Co too low in energy beside many of their compounds, so one that has been made can seem unstable, most of all where that element is among its competing phases.", "Plain r²SCAN's moments in the antiferromagnetic metals that we tested were about right where the measured ones are large, but 1 to 2 μB too high where those are about 2 μB or less. Plain r²SCAN also gives moments, small or large, to many metals that have no magnetic order."], "caution": "Some of these results are doubtful; see the notes after them.", "structure": {"cell": {"a": 11.773, "b": 8.358, "c": 8.4, "beta": 134.58}, "sites": [["Mn", "4e", 0.25, 0.25, 0], ["Co", "4f", 0.25, 0.25, 0.5], ["As", "4i", 0.1473, 0, 0.7929], ["As", "4i", 0.1614, 0, 0.5121], ["As", "8j", 0.0072, 0.3518, 0.3531], ["As", "8j", 0.1477, 0.1552, 0.1562]], "relaxed_in": "r²SCAN", "starting_structure": "a calculated one from the Alexandria database"}, "values": {"magnetic_order": "antiferromagnetic", "kind_of_order_is_decided_in_this_method": true, "net_moment_μB_per_formula_unit": 0.0, "site_moments_μB": {"Mn": [2.87, -2.87], "As3": [0.05, -0.05], "As4": [0.06, -0.06]}, "list_of_orders": [{"order": "the ground state's order (spins opposed in all of the Mn–Mn pairs at 4.17 Å, all at 5.87 Å and all at 5.96 Å)", "energy_meV_per_magnetic_atom": -22}, {"order": "parallel spins on Mn with Co opposed", "energy_meV_per_magnetic_atom": 0}, {"order": "spins opposed in all of the Mn–Mn pairs at 4.17 Å, none at 5.87 Å and all at 5.96 Å", "energy_meV_per_magnetic_atom": 43}, {"order": "spins opposed in none of the Mn–Mn pairs at 4.17 Å, all at 5.87 Å and none at 5.96 Å", "energy_meV_per_magnetic_atom": 43}]}, "ground_state": {"method": "r²SCAN", "program": "dft", "energy_above_hull_meV_per_atom": 48}, "notes_on_the_results": {"notes": ["By their coarse meshes of k-points, the list's energies can be several meV off.", "Spins are opposed in all of the Mn–Mn pairs at 4.18 Å and in all at 5.89 Å. The spins form alternating (110) layers, 3.0 Å apart.", "This is the lowest state found from 24 collinear starts. The list's distances and energies, per Mn, are from rougher runs with fewer k-points, on the structure relaxed from parallel spins. With the two compared states relaxed and with the full k-points, this state lies 32 meV per Mn below the state whose large Mn spins are parallel. The list leaves out further states, from +44 up."]}}